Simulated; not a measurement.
{"formula": "MgIrGe", "space_group": "P4/nmm", "property": "relaxed structure and formation energy", "method": {"name": "r²SCAN", "program": "our DFT code", "known_error": "On alloys and other crystals with few anions or none in our tests, it missed measured formation enthalpies by 0.05 eV per atom and volumes by 1.5% on average. Its competing phases and elements may have used any of our builds. Put on one zero, their energies agreed within 0.13 meV per atom in nine of ten, but about one magnetic run in fifty ended in another state."}, "notes": ["A learned potential took the relaxation's first steps, and DFT finished it. No distortion of lower symmetry was looked for, except any that an order of spins or orbitals brings, so the crystal may be unstable against one.", "The values with spin–orbit coupling rest on a further run, with no atom moved. All the others leave it out. In our tests on six compounds, our DFT code and VASP differed by 0.01 eV per atom on average in the coupling's effect on the formation energy.", "The hull is built from a list of measured and predicted phases of these elements, in the same method. Most of those were relaxed by a learned potential and then loosely by DFT, which in a few left the potential's cell as it was.", "In our tests the cohesive energies of 22 transition metals missed by 0.4 eV per atom on average, and a compound carries its elements' errors in proportion.", "The states at the Fermi level are averaged over about 0.1 eV.", "The formation energy is relative to hcp Mg, fcc Ir and diamond Ge."], "structure": {"origin_choice": 2, "cell": {"a": 4.1, "c": 6.115}, "sites": [["Mg", "2c", 0.25, 0.25, 0.3104], ["Ir", "2a", 0.75, 0.25, 0], ["Ge", "2c", 0.25, 0.25, 0.7577]], "relaxed_in": "r²SCAN", "before_relaxation": {"source": "a calculated one from the Alexandria database", "space_group": "P4/nmm", "origin_choice": 2, "cell": {"a": 4.137, "c": 6.158}, "sites": [["Mg", "2c", 0.25, 0.25, 0.3103], ["Ir", "2a", 0.75, 0.25, 0], ["Ge", "2c", 0.25, 0.25, 0.7559]]}}, "values": {"formation_energy_eV_per_atom": -0.471, "energy_above_hull_meV_per_atom": 60, "cohesive_energy_eV_per_atom": 4.71, "band_gap_eV": 0.0, "states_at_fermi_level_per_eV_per_atom": 0.41, "unenhanced_sommerfeld_coefficient_mJ_per_K2_per_mol_of_atoms": 0.98, "density_g_per_cm3": 9.34, "volume_Å3_per_atom": 17.13, "magnetic_order": "none", "formation_energy_with_spin_orbit_eV_per_atom": -0.452, "band_gap_with_spin_orbit_eV": 0.0, "states_at_fermi_level_with_spin_orbit_per_eV_per_atom": 0.43, "dimensions_of_bonding": 3, "is_polar": false, "nearest_neighbours_Å": {"Ir–Ge": 2.53, "Mg–Ge": 2.74}, "neighbours": {"Mg": "5 Ge (1 at 2.74 and 4 at 2.93 Å) and 4 Ir at 2.79 Å [1 more Ge at 3.38 Å]", "Ir": "4 Ge at 2.53 Å, 4 Mg at 2.79 Å and 4 Ir at 2.90 Å", "Ge": "4 Ir at 2.53 Å and 5 Mg (1 at 2.74 and 4 at 2.93 Å) [1 more Mg at 3.38 Å]"}, "shortest_distances_of_other_pairs_Å": {"Mg–Mg": 3.71}, "lowest_mixture_of_other_formulas": [{"formula": "Mg2IrGe", "space_group": "P6_3/mmc", "share_of_atoms": 0.444, "formation_energy_eV_per_atom": -0.527, "structure_is_from": "OQMD"}, {"formula": "Mg4Ir7Ge6", "space_group": "Im-3m", "share_of_atoms": 0.42, "formation_energy_eV_per_atom": -0.48, "structure_is_from": "Alexandria"}, {"formula": "MgIr4Ge6", "space_group": "I-42m", "share_of_atoms": 0.136, "formation_energy_eV_per_atom": -0.372, "structure_is_by_analogy": true}], "energy_above_that_mixture_meV_per_atom": 16}, "notes_on_the_results": {"notes": ["The crystal lies 60 meV per atom above another structure of this formula, one from OQMD in space group Pnma. That structure has a formation energy of −0.531 eV per atom and 16.3 Å³ per atom, and is listed with 12 atoms in its primitive cell. On its own mesh of k-points, that structure's gap is zero in r²SCAN.", "The relaxed crystal is itself among the listed phases, one built by analogy with a form of MgCoGe.", "No lower state came from starting with parallel or opposed spins."]}, "run_times": {"relaxation_and_ground_state": ["The learned potential PET-MAD, first guess at the structure, which DFT may not use (6 atoms): 12 s on 4 vCPUs (AMD EPYC).", "Our DFT code, r²SCAN single point, 12 runs: from 5 s (6 atoms, 288 k-points, light settings) to 21 s (12 atoms, 144 k-points, spin-polarised, light settings) on 4 vCPUs (Intel Xeon), summing to 2.0 min.", "Our DFT code, r²SCAN single point (12 atoms, 150 k-points, spin-polarised, light settings): 8 s on 16 vCPUs (Intel Xeon).", "Our DFT code, r²SCAN relaxation (6 atoms, 384 k-points, 4 steps): 14 s on 4 vCPUs (Intel Xeon).", "Our DFT code, r²SCAN single point with band energies (6 atoms, 490 k-points, bands at 209 k-points): 16 s on 4 vCPUs (Intel Xeon).", "Our DFT code, r²SCAN single point with density of states (6 atoms, 245 k-points, 1,960-point k-mesh for the density of states): 11 s on 4 vCPUs (Intel Xeon).", "Our DFT code, r²SCAN+SOC single point with density of states (6 atoms, 245 k-points, 1,960-point k-mesh for the density of states): 9 s on 16 vCPUs (AMD EPYC).", "Together these used 16 vCPU-minutes."]}}